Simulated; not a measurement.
{"series": "CNC(CH3)NC* → CH3CNC* + CN*, on the clean faces of conductors", "what_changes": "the face", "about": "These values are gathered from the members' own records, and the series may have further members that aren't given here. A pair of members is compared in the methods that have both. The methods disagree on it if two put it in opposite orders, each by more than any stated margin, and it's otherwise too close to tell if one is within that margin. Signs are counted likewise. A percentage is null where the mean size is within the margin. Agreement between methods doesn't show that they're right.", "quantities": [{"quantity": "the reaction's energy, in eV", "methods_and_checks": ["Plane-wave PAW DFT. rev-vdW-DF2 made the structures and vibrations, from starts that learned potentials proposed, and r²SCAN+rVV10, optB88-vdW and RPBE are single points on those structures. optB88-vdW is close kin to rev-vdW-DF2, so their agreement shows little, and RPBE has no dispersion, so it binds large fragments too weakly. A star marks what is adsorbed. Each fragment is alone in its cell on a clean face, where a film that grows is crowded and rough. Energies are electronic, with no zero-point energy unless they say so. Against 9 binding energies of H, O and small molecules on Ru, Rh and Ir, derived from measurements, the mean absolute error was 0.33 eV (29% of the mean size) in rev-vdW-DF2, 0.49 (43%) in r²SCAN+rVV10, 0.33 (29%) in optB88-vdW and 0.29 (25%) in RPBE. In rev-vdW-DF2, all of them were too strong. RPBE's error is mostly that of NH₃ and two alkanes, which it binds too weakly or not at all. In rev-vdW-DF2, 7 differences between them of over 0.2 eV (0.61 on average) were 25% off, and 100% had the right sign. So rev-vdW-DF2 missed our pass mark (0.2 eV and 25%, with differences under 50% off and 85% right in sign). Trends between faces are barely tested. No measured case had a halogen, a precursor or a large ligand, or was on Mo or a compound."], "members": [{"member": "Rh(111)", "rev-vdW-DF2": 1.34, "r²SCAN+rVV10": 1.16, "optB88-vdW": 1.3, "RPBE": 1.54}, {"member": "Ru(0001)", "rev-vdW-DF2": 0.45, "r²SCAN+rVV10": 0.21, "optB88-vdW": 0.54, "RPBE": 0.86}, {"member": "Ru(10-15)", "rev-vdW-DF2": -0.59, "r²SCAN+rVV10": -0.68, "optB88-vdW": -0.61, "RPBE": -0.67}], "agreement": {"margin": 0.05, "all methods but RPBE": {"on_each_member's_sign": {"agree": 3, "disagree": 0}, "on_each_pair's_order": {"agree": 3, "disagree": 0}}, "all methods": {"on_each_member's_sign": {"agree": 3, "disagree": 0}, "on_each_pair's_order": {"agree": 3, "disagree": 0}}, "r²SCAN+rVV10 against rev-vdW-DF2": {"on_each_member's_sign": {"agree": 3, "disagree": 0}, "on_each_pair's_order": {"agree": 3, "disagree": 0}, "mean_difference": -0.17, "mean_absolute_difference_as_percent_of_the_mean_size": 21.4, "mean_absolute_difference_in_changes_between_members_as_percent_of_their_mean_size": 7.8}, "optB88-vdW against rev-vdW-DF2": {"on_each_member's_sign": {"agree": 3, "disagree": 0}, "on_each_pair's_order": {"agree": 3, "disagree": 0}, "mean_difference": 0.01, "mean_absolute_difference_as_percent_of_the_mean_size": 6.3, "mean_absolute_difference_in_changes_between_members_as_percent_of_their_mean_size": 6.7}, "RPBE against rev-vdW-DF2": {"on_each_member's_sign": {"agree": 3, "disagree": 0}, "on_each_pair's_order": {"agree": 3, "disagree": 0}, "mean_difference": 0.177, "mean_absolute_difference_as_percent_of_the_mean_size": 29.0, "mean_absolute_difference_in_changes_between_members_as_percent_of_their_mean_size": 25.4}}}, {"quantity": "the barrier, as the rise from the reactants to the highest of them, the top and the products, in eV", "methods_and_checks": ["Plane-wave PAW DFT. rev-vdW-DF2 made the structures and vibrations, from starts that learned potentials proposed, and r²SCAN+rVV10, optB88-vdW and RPBE are single points on those structures. optB88-vdW is close kin to rev-vdW-DF2, so their agreement shows little, and RPBE has no dispersion, so it binds large fragments too weakly. A star marks what is adsorbed. Each fragment is alone in its cell on a clean face, where a film that grows is crowded and rough. Energies are electronic, with no zero-point energy unless they say so. Against 15 barriers of small molecules on Ru, Rh, Ir and NiAl, derived from measurements (three are those of functionals that match molecular beams, one of them RPBE), the mean absolute error was 0.41 eV (46% of the mean size) in rev-vdW-DF2, 0.50 (55%) in r²SCAN+rVV10, 0.35 (39%) in optB88-vdW and 0.16 (18%) in RPBE. On average rev-vdW-DF2 put the 7 from the gas 0.56 eV (77%) too low, the 5 splittings on the surface 0.29 eV (31%) too low and the 3 recombinations 0.28 eV (22%) too high. In rev-vdW-DF2, 29 differences between them of over 0.2 eV (0.87 on average) were 58% off, and 86% had the right sign. So rev-vdW-DF2 missed our pass mark (0.2 eV and 25%, with differences under 50% off and 85% right in sign). RPBE met it. Trends between faces are barely tested. No measured case had a halogen, a precursor or a large ligand, or was on Mo or a silicide."], "members": [{"member": "Rh(111)", "rev-vdW-DF2": 1.92, "r²SCAN+rVV10": 1.88, "optB88-vdW": 1.88, "RPBE": 2.24}, {"member": "Ru(0001)", "rev-vdW-DF2": 1.4, "r²SCAN+rVV10": 1.28, "optB88-vdW": 1.5, "RPBE": 1.89}, {"member": "Ru(10-15)", "rev-vdW-DF2": 0.61, "r²SCAN+rVV10": 0.64, "optB88-vdW": 0.58, "RPBE": 0.59}], "agreement": {"margin": 0.05, "all methods but RPBE": {"on_each_member's_sign": {"agree": 3, "disagree": 0}, "on_each_pair's_order": {"agree": 3, "disagree": 0}}, "all methods": {"on_each_member's_sign": {"agree": 3, "disagree": 0}, "on_each_pair's_order": {"agree": 3, "disagree": 0}}, "r²SCAN+rVV10 against rev-vdW-DF2": {"on_each_member's_sign": {"agree": 3, "disagree": 0}, "on_each_pair's_order": {"agree": 3, "disagree": 0}, "mean_difference": -0.0433, "mean_absolute_difference_as_percent_of_the_mean_size": 4.8, "mean_absolute_difference_in_changes_between_members_as_percent_of_their_mean_size": 11.5}, "optB88-vdW against rev-vdW-DF2": {"on_each_member's_sign": {"agree": 3, "disagree": 0}, "on_each_pair's_order": {"agree": 3, "disagree": 0}, "mean_difference": 0.01, "mean_absolute_difference_as_percent_of_the_mean_size": 4.3, "mean_absolute_difference_in_changes_between_members_as_percent_of_their_mean_size": 10.7}, "RPBE against rev-vdW-DF2": {"on_each_member's_sign": {"agree": 3, "disagree": 0}, "on_each_pair's_order": {"agree": 3, "disagree": 0}, "mean_difference": 0.263, "mean_absolute_difference_as_percent_of_the_mean_size": 21.1, "mean_absolute_difference_in_changes_between_members_as_percent_of_their_mean_size": 38.9}}}]}